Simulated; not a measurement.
{"formula": "CsH2PO4", "space_group": "P2_1/m", "property": "formation and cohesive energy", "units": {"formation energy": "eV per atom", "cohesive energy": "eV per atom"}, "notes": ["These energies are for 0 K, without zero-point motion, and without spin–orbit coupling unless their method names it.", "The starting structure is a calculated one from the Materials Project, with 16 atoms in the primitive cell.", "In the real crystal, the H of each of the shortest hydrogen bonds lies in one of two places at random. Here it lies midway between them.", "A method without structure_from relaxed the crystal itself. Its time sums all of its runs on this crystal, with any search of magnetic orders. A method with structure_from starts from that ground state, whose runs its time leaves out, and so does one with relaxed_again_from, which then relaxes the crystal by its own method. Runs on elements and free atoms, which many crystals share, are mostly left out too. Machines differ, so like runs' times can differ severalfold. K-points are counted before symmetry."], "calculated": {"the local density approximation": [{"method": "LDA", "program": "our DFT code", "notes": ["Its PAW files were made for PBE, and in tests two programs' LDA formation energies typically differed by 0.01 eV per atom, and by 0.02 in oxides."], "values": {"formation energy": -2.146}, "vCPU_hours": 0.078, "longest_run": "Our DFT code, LDA relaxation (16 atoms, 54 k-points, 9 steps): 10 s on 4 vCPUs (AMD EPYC)"}], "GGAs": [{"method": "BLYP", "program": "our DFT code", "values": {"formation energy": -1.798}, "vCPU_hours": 0.076, "longest_run": "Our DFT code, BLYP relaxation (16 atoms, 40 k-points, 9 steps): 11 s on 4 vCPUs (AMD EPYC)"}, {"method": "PBE", "program": "our DFT code", "values": {"formation energy": -1.829}, "vCPU_hours": 0.1, "longest_run": "Our DFT code, PBE single point with band energies (16 atoms, 40 k-points, bands at 104 k-points): 13 s on 16 vCPUs (Intel Xeon)"}, {"method": "PBEsol", "program": "our DFT code", "values": {"formation energy": -1.923}, "vCPU_hours": 0.072, "longest_run": "Our DFT code, PBEsol relaxation (16 atoms, 40 k-points, 8 steps): 9 s on 4 vCPUs (AMD EPYC)"}, {"method": "revPBE", "program": "our DFT code", "values": {"formation energy": -1.705}, "vCPU_hours": 0.087, "longest_run": "Our DFT code, revPBE relaxation (16 atoms, 40 k-points, 10 steps): 12 s on 4 vCPUs (AMD EPYC)"}, {"method": "RPBE", "program": "our DFT code", "values": {"formation energy": -1.699}, "vCPU_hours": 0.14, "longest_run": "Our DFT code, RPBE single point with band energies (16 atoms, 36 k-points, bands at 99 k-points): 17 s on 16 vCPUs (Intel Xeon)"}], "GGAs with dispersion forces": [{"method": "BEEF-vdW", "program": "VASP 6.6.1", "values": {"formation energy": -1.797}}, {"method": "optB86b-vdW", "program": "VASP 6.6.1", "values": {"formation energy": -1.91}}, {"method": "optB88-vdW", "program": "VASP 6.6.1", "values": {"formation energy": -1.926}}, {"method": "PBE+D3", "program": "our DFT code", "values": {"formation energy": -1.878}, "vCPU_hours": 0.086, "longest_run": "Our DFT code, PBE+D3 single point with band energies (16 atoms, 40 k-points, bands at 104 k-points): 9 s on 16 vCPUs (Intel Xeon)"}, {"method": "rev-vdW-DF2", "program": "VASP 6.6.1", "values": {"formation energy": -1.895}}, {"method": "revPBE+D3", "program": "our DFT code", "values": {"formation energy": -1.793}, "vCPU_hours": 0.092, "longest_run": "Our DFT code, revPBE+D3 relaxation (16 atoms, 40 k-points, 8 steps): 10 s on 4 vCPUs (AMD EPYC)"}, {"method": "rVV10", "program": "VASP 6.6.1", "values": {"formation energy": -1.885}}, {"method": "vdW-DF-cx", "program": "VASP 6.6.1", "values": {"formation energy": -1.886}}, {"method": "vdW-DF2", "program": "VASP 6.6.1", "values": {"formation energy": -1.837}}, {"method": "vdW-DF3-opt2", "program": "VASP 6.6.1", "values": {"formation energy": -1.925}}], "meta-GGAs": [{"method": "LAK", "program": "VASP 6.6.1", "values": {"formation energy": -1.97}}, {"method": "MS2", "program": "VASP 6.6.1", "values": {"formation energy": -1.837}, "notes_on_the_results": {"notes": ["Its formation energy is from bcc Cs (space group Im-3m), H₂ molecules, black P (space group Cmce; measured enthalpies usually start from red P or else from white P, which lies higher) and O₂ molecules."]}}, {"method": "revTPSS", "program": "VASP 6.6.1", "notes": ["In our tests this functional took one or more elements, which it isn't run on, to energies that seem too low by over 0.1 eV per atom. A compound could do the same."], "values": {"formation energy": -1.77}, "notes_on_the_results": {"notes": ["Its formation energy is from bcc Cs (space group Im-3m), H₂ molecules, black P (space group Cmce; measured enthalpies usually start from red P or else from white P, which lies higher) and O₂ molecules."]}}, {"method": "r²SCAN", "program": "our DFT code", "values": {"formation energy": -1.958, "cohesive energy": 4.47}, "vCPU_hours": 0.14, "longest_run": "Our DFT code, r²SCAN relaxation (16 atoms, 40 k-points, 7 steps): 14 s on 16 vCPUs (AMD EPYC)"}, {"method": "r²SCAN", "program": "VASP 6.6.1", "values": {"formation energy": -1.961, "cohesive energy": 4.46}}, {"method": "r²SCAN+D3", "program": "our DFT code", "values": {"formation energy": -1.985}, "vCPU_hours": 0.23, "longest_run": "Our DFT code, r²SCAN+D3 single point with band energies (16 atoms, 54 k-points, bands at 101 k-points): 19 s on 16 vCPUs (AMD EPYC)"}, {"method": "r²SCAN+D4", "program": "our DFT code", "values": {"formation energy": -1.979}, "vCPU_hours": 0.18, "longest_run": "Our DFT code, r²SCAN+D4 relaxation (16 atoms, 40 k-points, 8 steps): 24 s on 16 vCPUs (Intel Xeon)"}, {"method": "r²SCAN+rVV10", "program": "our DFT code", "values": {"formation energy": -1.997, "cohesive energy": 4.55}, "vCPU_hours": 0.18, "longest_run": "Our DFT code, r²SCAN+rVV10 relaxation (16 atoms, 40 k-points, 9 steps): 17 s on 16 vCPUs (AMD EPYC)"}, {"method": "SCAN", "program": "VASP 6.6.1", "values": {"formation energy": -1.986}}], "hybrid functionals": [{"method": "B3LYP", "program": "our DFT code", "values": {"formation energy": -1.909}, "vCPU_hours": 0.42, "longest_run": "Our DFT code, B3LYP relaxation (16 atoms, 16 k-points, 7 steps): 26 s on 16 vCPUs (AMD EPYC)"}, {"method": "HSE06", "program": "our DFT code", "values": {"formation energy": -1.903}, "vCPU_hours": 0.45, "longest_run": "Our DFT code, HSE06 relaxation (16 atoms, 16 k-points, 7 steps): 31 s on 16 vCPUs (AMD EPYC)"}, {"method": "HSE06+D3", "program": "our DFT code", "values": {"formation energy": -1.963}, "vCPU_hours": 0.36, "longest_run": "Our DFT code, HSE06+D3 relaxation (16 atoms, 16 k-points, 6 steps): 29 s on 16 vCPUs (Intel Xeon)"}, {"method": "HSEsol", "program": "our DFT code", "values": {"formation energy": -1.982}, "vCPU_hours": 0.89, "longest_run": "Our DFT code, HSEsol relaxation (16 atoms, 16 k-points, 8 steps): 1.8 min on 16 vCPUs (AMD EPYC)"}, {"method": "PBE0", "program": "our DFT code", "values": {"formation energy": -1.909}, "vCPU_hours": 0.37, "longest_run": "Our DFT code, PBE0 relaxation (16 atoms, 16 k-points, 7 steps): 22 s on 16 vCPUs (AMD EPYC)"}, {"method": "r²SCAN0", "program": "our DFT code", "values": {"formation energy": -1.995}, "vCPU_hours": 0.41, "longest_run": "Our DFT code, r²SCAN0 relaxation (16 atoms, 16 k-points, 6 steps): 41 s on 16 vCPUs (AMD EPYC)"}, {"method": "r²SCANh", "program": "our DFT code", "values": {"formation energy": -1.973}, "vCPU_hours": 0.49, "longest_run": "Our DFT code, r²SCANh relaxation (16 atoms, 16 k-points, 6 steps): 51 s on 16 vCPUs (Intel Xeon)"}]}, "without_a_value": [{"methods": ["AM05 in VASP"], "why": "It ran, and gave no value of this that we count. Its report says: Elemental O couldn't be calculated in AM05, so there is no formation energy."}, {"methods": ["OFR2 in VASP"], "why": "Our set-up doesn't run it."}]}